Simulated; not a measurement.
{"series": "Ions by the loss of NH2 from InMeₙ(NH2), in the gas", "what_changes": "the number of Me ligands, n", "about": "These values are gathered from the members' own records, and the series may have further members that aren't given here. A pair of members is compared in the methods that have both. The methods disagree on it if two put it in opposite orders, each by more than any stated margin, and it's otherwise too close to tell if one is within that margin. Signs are counted likewise. A percentage is null where the mean size is within the margin. Agreement between methods doesn't show that they're right.", "quantities": [{"quantity": "the threshold at 0 K of dissociative attachment, with the electron on what is lost, in eV", "methods_and_checks": ["A threshold is the least energy that an electron has to bring for the parts at rest, with no barrier or resonance calculated, and a negative one means that the step gives out energy. Single points in PySCF, in a triple-zeta basis with diffuse functions (quadruple zeta for CCSD(T)), on ωB97X-D3(BJ) structures, with a shared spin–orbit shift and, unless the value is vertical, zero-point energy. A member may never have been made. Each ion has the lowest form that any start reached. Other isomers weren't searched for, and may lie lower. Thresholds of attachment aren't checked against measurements."], "members": [{"member": "e⁻ + In(NH2) → In + NH2⁻", "ωB97M-V": 2.37, "PBE0-D3(BJ)": 2.41, "r²SCAN-D4": 2.4, "B2GP-PLYP-D3(BJ)": 2.41, "CCSD(T)": 2.33}, {"member": "e⁻ + InMe(NH2) → InMe + NH2⁻", "ωB97M-V": 0.97, "PBE0-D3(BJ)": 1.08, "r²SCAN-D4": 1.14, "B2GP-PLYP-D3(BJ)": 0.93, "CCSD(T)": 0.87}, {"member": "e⁻ + InMe2(NH2) → InMe2 + NH2⁻", "ωB97M-V": 2.63, "PBE0-D3(BJ)": 2.6, "r²SCAN-D4": 2.51, "B2GP-PLYP-D3(BJ)": 2.6, "CCSD(T)": 2.59}], "agreement": {"margin": 0.05, "all methods": {"on_each_member's_sign": {"agree": 3, "disagree": 0}, "on_each_pair's_order": {"agree": 3, "disagree": 0}}, "PBE0-D3(BJ) against ωB97M-V": {"on_each_member's_sign": {"agree": 3, "disagree": 0}, "on_each_pair's_order": {"agree": 3, "disagree": 0}, "mean_difference": 0.04, "mean_absolute_difference_as_percent_of_the_mean_size": 3.0, "mean_absolute_difference_in_changes_between_members_as_percent_of_their_mean_size": 8.4}, "r²SCAN-D4 against ωB97M-V": {"on_each_member's_sign": {"agree": 3, "disagree": 0}, "on_each_pair's_order": {"agree": 3, "disagree": 0}, "mean_difference": 0.0267, "mean_absolute_difference_as_percent_of_the_mean_size": 5.4, "mean_absolute_difference_in_changes_between_members_as_percent_of_their_mean_size": 17.5}, "B2GP-PLYP-D3(BJ) against ωB97M-V": {"on_each_member's_sign": {"agree": 3, "disagree": 0}, "on_each_pair's_order": {"agree": 3, "disagree": 0}, "mean_difference": -0.01, "mean_absolute_difference_as_percent_of_the_mean_size": 1.8, "mean_absolute_difference_in_changes_between_members_as_percent_of_their_mean_size": 4.8}, "CCSD(T) against ωB97M-V": {"on_each_member's_sign": {"agree": 3, "disagree": 0}, "on_each_pair's_order": {"agree": 3, "disagree": 0}, "mean_difference": -0.06, "mean_absolute_difference_as_percent_of_the_mean_size": 3.0, "mean_absolute_difference_in_changes_between_members_as_percent_of_their_mean_size": 3.6}}}, {"quantity": "the threshold at 0 K of dissociative ionisation, in eV", "methods_and_checks": ["A threshold is the least energy that an electron has to bring for the parts at rest, with no barrier or resonance calculated, and a negative one means that the step gives out energy. Single points in PySCF, in a triple-zeta basis with diffuse functions (quadruple zeta for CCSD(T)), on ωB97X-D3(BJ) structures, with a shared spin–orbit shift and, unless the value is vertical, zero-point energy. A member may never have been made. Each ion has the lowest form that any start reached. Other isomers weren't searched for, and may lie lower. The check that follows covers only the members that are marked as within it. On 16 measured thresholds of dissociative ionisation (of halomethanes, three hydrides and three carbonyls), ωB97M-V is off by a mean of 0.25 eV (2.1%), which passes the limit of 3% that was set beforehand, as do its trends."], "members": [{"member": "e⁻ + In(NH2) → In⁺ + NH2 + 2 e⁻", "ωB97M-V": 8.81, "PBE0-D3(BJ)": 8.77, "r²SCAN-D4": 8.84, "B2GP-PLYP-D3(BJ)": 8.79, "CCSD(T)": 8.81}, {"member": "e⁻ + InMe(NH2) → InMe⁺ + NH2 + 2 e⁻", "ωB97M-V": 9.05, "PBE0-D3(BJ)": 8.91, "r²SCAN-D4": 8.93, "B2GP-PLYP-D3(BJ)": 8.9, "CCSD(T)": 9.01}, {"member": "e⁻ + InMe2(NH2) → InMe2⁺ + NH2 + 2 e⁻", "ωB97M-V": 9.12, "PBE0-D3(BJ)": 8.95, "r²SCAN-D4": 8.94, "B2GP-PLYP-D3(BJ)": 9.03, "CCSD(T)": 9.17}], "agreement": {"margin": 0.05, "all methods": {"on_each_member's_sign": {"agree": 3, "disagree": 0}, "on_each_pair's_order": {"agree": 2, "disagree": 0, "too_close_to_tell": 1}}, "PBE0-D3(BJ) against ωB97M-V": {"on_each_member's_sign": {"agree": 3, "disagree": 0}, "on_each_pair's_order": {"agree": 2, "disagree": 0, "too_close_to_tell": 1}, "mean_difference": -0.117, "mean_absolute_difference_as_percent_of_the_mean_size": 1.3, "mean_absolute_difference_in_changes_between_members_as_percent_of_their_mean_size": 41.9}, "r²SCAN-D4 against ωB97M-V": {"on_each_member's_sign": {"agree": 3, "disagree": 0}, "on_each_pair's_order": {"agree": 2, "disagree": 0, "too_close_to_tell": 1}, "mean_difference": -0.09, "mean_absolute_difference_as_percent_of_the_mean_size": 1.2, "mean_absolute_difference_in_changes_between_members_as_percent_of_their_mean_size": 67.7}, "B2GP-PLYP-D3(BJ) against ωB97M-V": {"on_each_member's_sign": {"agree": 3, "disagree": 0}, "on_each_pair's_order": {"agree": 3, "disagree": 0}, "mean_difference": -0.0867, "mean_absolute_difference_as_percent_of_the_mean_size": 1.0, "mean_absolute_difference_in_changes_between_members_as_percent_of_their_mean_size": 41.9}, "CCSD(T) against ωB97M-V": {"on_each_member's_sign": {"agree": 3, "disagree": 0}, "on_each_pair's_order": {"agree": 3, "disagree": 0}, "mean_difference": 0.00333, "mean_absolute_difference_as_percent_of_the_mean_size": 0.3, "mean_absolute_difference_in_changes_between_members_as_percent_of_their_mean_size": 29.0}}}, {"quantity": "the threshold at 0 K of dissociative attachment, with the electron on what remains, in eV", "methods_and_checks": ["A threshold is the least energy that an electron has to bring for the parts at rest, with no barrier or resonance calculated, and a negative one means that the step gives out energy. Single points in PySCF, in a triple-zeta basis with diffuse functions (quadruple zeta for CCSD(T)), on ωB97X-D3(BJ) structures, with a shared spin–orbit shift and, unless the value is vertical, zero-point energy. A member may never have been made. Each ion has the lowest form that any start reached. Other isomers weren't searched for, and may lie lower. Thresholds of attachment aren't checked against measurements."], "members": [{"member": "e⁻ + In(NH2) → In⁻ + NH2", "note": "One determinant may give only part of the spin–orbit lowering of the free In⁻, so thresholds that produce it may be too high.", "ωB97M-V": 2.8, "PBE0-D3(BJ)": 2.57, "r²SCAN-D4": 2.48, "B2GP-PLYP-D3(BJ)": 2.83, "CCSD(T)": 2.75}, {"member": "e⁻ + InMe(NH2) → InMe⁻ + NH2", "ωB97M-V": 1.54, "PBE0-D3(BJ)": 1.4, "r²SCAN-D4": 1.37, "B2GP-PLYP-D3(BJ)": 1.47, "CCSD(T)": 1.44}, {"member": "e⁻ + InMe2(NH2) → InMe2⁻ + NH2", "ωB97M-V": 2.07, "PBE0-D3(BJ)": 1.98, "r²SCAN-D4": 1.88, "B2GP-PLYP-D3(BJ)": 2.01, "CCSD(T)": 1.99}], "agreement": {"margin": 0.05, "all methods": {"on_each_member's_sign": {"agree": 3, "disagree": 0}, "on_each_pair's_order": {"agree": 3, "disagree": 0}}, "PBE0-D3(BJ) against ωB97M-V": {"on_each_member's_sign": {"agree": 3, "disagree": 0}, "on_each_pair's_order": {"agree": 3, "disagree": 0}, "mean_difference": -0.153, "mean_absolute_difference_as_percent_of_the_mean_size": 7.2, "mean_absolute_difference_in_changes_between_members_as_percent_of_their_mean_size": 11.1}, "r²SCAN-D4 against ωB97M-V": {"on_each_member's_sign": {"agree": 3, "disagree": 0}, "on_each_pair's_order": {"agree": 3, "disagree": 0}, "mean_difference": -0.227, "mean_absolute_difference_as_percent_of_the_mean_size": 10.6, "mean_absolute_difference_in_changes_between_members_as_percent_of_their_mean_size": 11.9}, "B2GP-PLYP-D3(BJ) against ωB97M-V": {"on_each_member's_sign": {"agree": 3, "disagree": 0}, "on_each_pair's_order": {"agree": 3, "disagree": 0}, "mean_difference": -0.0333, "mean_absolute_difference_as_percent_of_the_mean_size": 2.5, "mean_absolute_difference_in_changes_between_members_as_percent_of_their_mean_size": 7.9}, "CCSD(T) against ωB97M-V": {"on_each_member's_sign": {"agree": 3, "disagree": 0}, "on_each_pair's_order": {"agree": 3, "disagree": 0}, "mean_difference": -0.0767, "mean_absolute_difference_as_percent_of_the_mean_size": 3.6, "mean_absolute_difference_in_changes_between_members_as_percent_of_their_mean_size": 4.0}}}]}